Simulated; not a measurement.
{"formula": "K2AgH3", "space_group": "Cmce", "property": "spin–orbit splittings at the band edges", "method": {"name": "r²SCAN with spin–orbit coupling", "program": "dft", "known_error": "In our tests on 11 semiconductors with no atom heavier than tellurium, r²SCAN's split-off energies were typically 5% under the measured ones (in Carrier and Wei, arXiv:cond-mat/0403409), while its gaps are usually too narrow, and its spin splittings have had only one test against measurement (Sakano et al., arXiv:1205.3005)."}, "notes": ["The bands, and so the gap, were made self-consistent with spin–orbit coupling, with no atom moved.", "The crystal has an inversion, which with time reversal keeps every level twofold, so no band's spins are split.", "Coordinates of k are in the reciprocal axes of the conventional cell.", "The remaining notes are on the crystal's structure and ground state.", "The gap in r²SCAN is typically 20 to 30% too narrow, by our tests."], "caution": "The crystal's structure or ground state is in some doubt; see the notes after the results.", "values": {"r²SCAN_gap_without_the_coupling_eV": 3.13, "r²SCAN_gap_with_the_coupling_eV": 3.12, "valence_top_at": "zone-boundary point k = (0, 1, 0)", "conduction_bottom_at": "near k = (0.5, 0, 0)", "valence_spin_splitting_meV": 0, "valence_spin_splitting_coefficient_α_eV_Å": 0, "conduction_spin_splitting_meV": 0, "conduction_spin_splitting_coefficient_α_eV_Å": 0}, "structure": {"cell": {"a": 5.854, "b": 11.46, "c": 13.27}, "sites": [["K", "8f", 0, 0.056, 0.1513], ["K", "8f", 0, 0.1469, 0.5752], ["Ag", "8f", 0, 0.2469, 0.3348], ["H", "8e", 0.25, 0.2832, 0.25], ["H", "8f", 0, 0.0902, 0.3659], ["H", "8f", 0, 0.1552, 0.9445]], "relaxed_in": "r²SCAN", "starting_structure": "a guess, made by putting other elements into another crystal's structure, and relaxing or resizing it with learned potentials"}, "ground_state": {"method": "r²SCAN", "program": "dft", "energy_above_hull_meV_per_atom": 0, "magnetic_order": "none"}, "notes_on_the_results": {"notes": ["Without the coupling, neither edge is a threefold level that lies clear of the other bands, so no split-off energy is given.", "The remaining notes are on the crystal's structure and ground state.", "Learned potentials relaxed some other structures of this formula and put them higher, and DFT didn't calculate them, so one may still be lower."]}, "run_times": {"this_property": ["r²SCAN+SOC single point with band energies (24 atoms, 24 k-points, with a search for the band edges over many further k-points): 39 s on 16 vCPUs (Intel Xeon)."]}}